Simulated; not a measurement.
{"formula": "USiSe", "space_group": "I4/mmm", "property": "magnetic ground state among collinear orders", "method": {"name": "r²SCAN", "program": "dft", "known_error": "On compounds of Ce, Yb and the actinides in our tests, it told rightly whether a magnet has a net moment or is an antiferromagnet in 29 of 41, and gave moments to 30 of 43 that have no magnetic order."}, "notes": ["The moments are spins alone, and a site's is that within a sphere whose radius is about 0.4 of its atom's shortest bond.", "The values with spin–orbit coupling rest on a further run, with no atom moved and the spins started along c. All the others leave it out.", "The polarisation is averaged over about 0.1 eV.", "A partly filled 5f shell has several states in r²SCAN, and a calculation can end in one that is up to 0.1 eV per atom above the lowest, with another gap and another ranking of the magnetic orders. In our tests, r²SCAN's volumes for metals with moments on uranium ran from 4% too small to 7% too large.", "The moments on uranium are the spins alone, without the orbital moment, which opposes the spin and is usually as large or larger. The real moments on uranium, and their order, may be quite different, and in many such metals they vanish.", "DFT can miss strong correlation in the 5f bands of uranium, so the real states at the Fermi level may be quite different.", "r²SCAN can give a metal moments that are too large, or that the real one lacks, and can choose the wrong order."], "caution": "Some of these results are doubtful; see the notes after them.", "structure": {"cell": {"a": 3.868, "c": 17.434}, "sites": [["U", "4e", 0, 0, 0.1293], ["Si", "4c", 0, 0.5, 0], ["Se", "4e", 0, 0, 0.312]], "relaxed_in": "r²SCAN", "starting_structure": "a calculated one from the Materials Project"}, "values": {"magnetic_order": "ferromagnetic", "kind_of_order_is_decided_in_this_method": false, "net_moment_μB_per_formula_unit": 2.16, "magnetisation_T": 0.39, "site_moments_μB": {"U": 2.03, "Si": -0.05, "Se": -0.06}, "spin_polarisation_at_fermi_level_percent": 67, "with_spin_orbit": {"sizes_of_spin_moments_μB": {"U": 1.8}, "net_spin_moment_μB_per_formula_unit": 1.89}, "without_it_on_the_same_k_points": {"sizes_of_spin_moments_μB": {"U": 2.0}, "net_spin_moment_μB_per_formula_unit": 2.11}, "list_of_orders": [{"order": "parallel spins", "energy_meV_per_magnetic_atom": 0}, {"order": "spins opposed in none of the U–U pairs at 3.87 Å, none at 4.51 Å, all at 5.02 Å and none at 5.47 Å", "energy_meV_per_magnetic_atom": 3.0}, {"order": "spins opposed in none of the U–U pairs at 3.87 Å, all at 4.51 Å, all at 5.02 Å and none at 5.47 Å", "energy_meV_per_magnetic_atom": 7.2}, {"order": "spins opposed in none of the U–U pairs at 3.87 Å, all at 4.51 Å, none at 5.02 Å and none at 5.47 Å", "energy_meV_per_magnetic_atom": 8.4}, {"order": "spins opposed in all of the U–U pairs at 3.87 Å, all at 4.51 Å, half at 5.02 Å and none at 5.47 Å", "energy_meV_per_magnetic_atom": 38}]}, "ground_state": {"method": "r²SCAN", "program": "dft", "energy_above_hull_meV_per_atom": 83}, "notes_on_the_results": {"notes": ["By their coarse meshes of k-points, the list's energies can be several meV off.", "The magnetic order is undecided, since the lowest states are too close to rank with confidence. One of them has opposed spins and no net moment, and the values are for another.", "This is the lowest state found from ten collinear starts. The list's distances and energies, per U, are from rougher runs with fewer k-points, on the structure relaxed from parallel spins. With the full k-points, and relaxed only where that promised a gain, the best other state lies 2.4 meV per U higher. The list leaves out further states, from +16.9 up."]}}